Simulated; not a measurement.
{"formula": "NiSi", "space_group": "Pnma", "property": "relaxed structure and ground state", "method": {"name": "r²SCANh", "program": "dft", "in_general": "The crystal is relaxed with density functional theory in a plane-wave PAW code, using r²SCANh, a hybrid of r²SCAN with a tenth of exact exchange, with spin. DFT starts from a learned potential's guess (PET-MAD or PET-OMat) where that lies near the starting structure, and from the starting structure too where the guess goes far. A few collinear magnetic orders are tried wherever a moment survives, and the relaxation keeps the starting symmetry unless such an order lowers it. All this is at 0 K, for perfectly ordered crystals, without zero-point energy, spin–orbit coupling, a Hubbard U or long-range dispersion forces. Here r²SCAN relaxes each crystal first and searches its magnetic orders. r²SCANh then relaxes it again on a coarser k-mesh, and its energy is corrected to the usual mesh by the change that r²SCAN shows between the two. That leaves an error of about 2 meV per atom in an insulator, and up to 20 in a metal. Where both functionals give a crystal no moments and a gap of over 0.15 eV, and r²SCAN shows that the coarser mesh displaces its structure, that is corrected in the same way.", "caveats": ["Elemental Ni's magnetic order and energy are in doubt, since its d orbitals have several states. In our tests in HSE06, a ferromagnet of lower symmetry lay 0.05 eV per atom below the cubic one that was compared."]}, "notes": ["r²SCANh began from r²SCAN's result, and ran on a coarser k-mesh. Its energy is corrected to the usual mesh by the change that r²SCAN shows between the two, which in a metal leaves it uncertain by 5 to 20 meV per atom.", "Elemental Ni's magnetic order and energy are in doubt, since its d orbitals have several states. In our tests in HSE06, a ferromagnet of lower symmetry lay 0.05 eV per atom below the cubic one that was compared."], "structure": {"cell": {"a": 5.082, "b": 3.347, "c": 5.524}, "sites": [["Ni", "4c", 0.0077, 0.25, 0.1883], ["Si", "4c", 0.1789, 0.25, 0.5854]], "relaxed_in": "r²SCANh", "starting_structure": "a measured one from the Crystallography Open Database", "before_relaxation": {"space_group": "Pnma", "cell": {"a": 5.173, "b": 3.338, "c": 5.605}, "sites": [["Ni", "4c", 0.0078, 0.25, 0.1875], ["Si", "4c", 0.1787, 0.25, 0.5825]]}}, "values": {"volume_Å3_per_atom": 11.75, "density_g_per_cm3": 6.13, "formation_energy_eV_per_atom": -0.501, "band_gap_eV": 0.0, "magnetic_order": "none"}, "measured": ["Measured at an unlisted temperature: a = 5.173 Å, b = 3.338 Å and c = 5.605 Å (Lord et al., Journal of Applied Crystallography, 2015; COD 2300558). The relaxed volume is 2.9% smaller. In the measured cell, the relaxed fractional coordinates put every atom within 0.02 Å of its measured place."], "notes_on_the_results": {"notes": ["Relaxed NiSi: space group Pnma, 8 atoms in the primitive cell, 11.75 Å³ per atom, 6.13 g/cm³", "Neighbours: Ni has 6 Si at 2.25 to 2.38 Å and 4 Ni (2 at 2.63 and 2 at 2.67 Å). Si has 6 Ni at 2.25 to 2.38 Å and 2 Si at 2.65 Å.", "Formation energy: −0.501 eV per atom, from ferromagnetic fcc Ni (space group Fm-3m) and Si (space group Fd-3m).", "Magnetism: no moments. No lower state with moments came from a search in r²SCAN, or from a start with high spins in r²SCANh.", "r²SCAN had relaxed the crystal to 11.89 Å³ per atom.", "Band gap (r²SCANh): none, so it is a metal."]}, "run_times": {"this_calculation": ["r²SCAN single point, 7 runs (8 atoms): from 3 s (128 k-points) to 8 s (924 k-points) on 4 vCPUs (AMD EPYC), summing to 39 s.", "r²SCAN relaxation (8 atoms, 400 k-points, 8 steps): 22 s on 16 vCPUs (AMD EPYC).", "r²SCANh single point, 3 runs (8 atoms, 128 k-points): from 35 s to 90 s (spin-polarised) on 16 vCPUs, summing to 2.9 min.", "r²SCANh relaxation (8 atoms, 128 k-points, 4 steps): 2.9 min on 16 vCPUs (AMD EPYC).", "Together these used 1.7 vCPU-hours."]}}